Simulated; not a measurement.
{"formula": "Sc2Rh5Ir", "space_group": "Pbam", "property": "plasma frequency and Fermi velocity", "method": {"name": "r²SCAN", "program": "The DFT code and BoltzTraP2 26.3.1", "known_error": "In our tests on 28 metals, its plasma frequencies missed the measured ones by 13% in the median and were mostly too high, most of all in the magnets Fe and FeSn, at 1.7 and 2.6 times the measured."}, "notes": ["BoltzTraP2 interpolated the bands from 7245 irreducible k-points. The sums over the Fermi surface are at 300 K, without spin–orbit coupling. The plasma frequency is Drude's, unscreened. All electrons are taken to have one mean free path λ, which isn't calculated. Correlations that make electrons heavier are left out."], "structure": {"cell": {"a": 5.51, "b": 11.025, "c": 3.907}, "sites": [["Sc", "4g", 0.2431, 0.1277, 0], ["Rh", "2b", 0, 0, 0.5], ["Rh", "4g", 0.2447, 0.378, 0], ["Rh", "4h", 0.0041, 0.7479, 0.5], ["Ir", "2d", 0, 0.5, 0.5]], "relaxed_in": "r²SCAN", "starting_structure": "a calculated one from the Alexandria database"}, "values": {"plasma_frequency_eV": 4.75, "rms_fermi_velocity_1e5_m_per_s": 3.78, "resistivity_times_mean_free_path_1e-16_ohm_m2": 9.2, "lowest_plasma_frequency_eV": 4.66, "highest_plasma_frequency_eV": 4.88, "resistivity_times_mean_free_path_along_best_axis_1e-16_ohm_m2": 8.68, "resistivity_times_mean_free_path_along_worst_axis_1e-16_ohm_m2": 9.76}, "ground_state": {"method": "r²SCAN", "program": "dft", "energy_above_hull_meV_per_atom": 0, "magnetic_order": "none"}, "notes_on_the_results": {"notes": ["The plasma frequency is 4.88 eV along a, 4.69 along c and 4.66 along b, with a root mean square of 4.75. On their own k-mesh, these sums have 0.90 states per eV and atom at the Fermi level.", "The resistivity times λ is 8.68 × 10⁻¹⁶ Ω m² along a, 9.22 along c and 9.76 along b, with a harmonic mean of 9.20."]}, "run_times": {"this_property": ["r²SCAN single point with band energies, 27 runs (16 atoms, 180 k-points): from 13 s (bands at 64 k-points) to 69 s (bands at 320 k-points) on 16 vCPUs, summing to 16 min.", "BoltzTraP2, band interpolation and Boltzmann transport, 5 runs (16 atoms, 18 bands): from 5 s (64 irreducible k-points) to 42 s (2,652 irreducible k-points) on 4 vCPUs (Intel Xeon), summing to 71 s.", "BoltzTraP2, band interpolation and Boltzmann transport (16 atoms, 18 bands, 7,245 irreducible k-points): 3.4 min on 32 vCPUs (AMD EPYC).", "Together these used 6.1 vCPU-hours."]}}